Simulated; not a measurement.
{"formula": "LaFe2Br8", "space_group": "Cm", "property": "band gap", "method": {"name": "HSE06, without phonons or spin–orbit coupling", "program": "dft", "known_error": "In our tests on 44 magnetic insulators of 3d metals, HSE06 missed the measured gap, mostly an edge of absorption, by 0.7 eV on average, and was usually too wide."}, "notes": ["Whether the gap is direct is judged in the zone of the magnetic cell, which is twice as large as the crystal's primitive cell and folds its bands.", "The remaining notes are on the crystal's structure and ground state.", "r²SCAN+U+rVV10 can choose the wrong magnetic order, or give one to a crystal that really has none.", "With a U, an order of the d orbitals can distort a crystal far more than it really does."], "structure": {"cell": {"a": 13.937, "b": 7.876, "c": 6.675, "beta": 95.21}, "sites": [["La", "2a", 0, 0, 0], ["Fe", "2a", 0.184, 0, 0.6555], ["Fe", "2a", 0.8086, 0, 0.3871], ["Br", "2a", 0.171, 0, 0.2811], ["Br", "2a", 0.3449, 0, 0.794], ["Br", "2a", 0.6514, 0, 0.2523], ["Br", "2a", 0.8091, 0, 0.7441], ["Br", "4b", 0.0828, 0.2468, 0.7506], ["Br", "4b", 0.3974, 0.2641, 0.2755]], "relaxed_in": "r²SCAN+U+rVV10 (U = 2.5 eV on Fe)", "starting_structure": "a calculated one from the Alexandria database"}, "values": {"band_gap_eV": 1.7, "gap_type": "direct", "least_direct_gap_eV": 1.7, "sizes_of_the_largest_moments_within_atomic_spheres_μB": {"Fe": 3.89, "Br": 0.19}}, "ground_state": {"method": "r²SCAN+U+rVV10", "program": "dft", "energy_above_hull_meV_per_atom": 126, "band_gap_eV": 1.19, "magnetic_order": "antiferromagnetic"}, "notes_on_the_results": {"notes": ["The remaining notes are on the crystal's structure and ground state.", "The crystal's relaxation began in space group C2/m with 11 atoms in the primitive cell, and didn't keep that symmetry."]}, "run_times": {"this_property": ["HSE06 single point with band energies (22 atoms, 12 k-points, bands at 6 k-points, spin-polarised): 72 s on 32 vCPUs (Intel Xeon)."]}}